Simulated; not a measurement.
{"series": "Capture at the (-1/-2) level of defects on a site of O in α-Al₂O₃", "what_changes": "the atom that is put in", "about": "These values are gathered from the members' own records, and the series may have further members that aren't given here. A pair of members is compared in the methods that have both. The methods disagree on it if two put it in opposite orders, each by more than any stated margin, and it's otherwise too close to tell if one is within that margin. Signs are counted likewise. A percentage is null where the mean size is within the margin. Agreement between methods doesn't show that they're right.", "quantities": [{"quantity": "the level above the valence band, in eV", "methods_and_checks": ["DFT, in supercells of 120 to 224 sites, with the screened hybrid HSE06, r²SCAN with 1/ε∞ of exact exchange (DD-r²SCAN), the middle-range hybrid HISS and plain r²SCAN. Each has its own band edges and its own curves, along the line between the two charges' minima. A small v is a vacancy. HSE06's levels passed their lab check, missing 55 measured ones, mostly in Si, Ge and GaN, by 0.13 eV on average (10% of the gap), while HISS's and r²SCAN's failed it. HSE06's differences within a host missed by 0.14 eV, nearly their own mean size, its only three in oxides were about 0.4 eV too shallow, and no gate oxide or silicon nitride was checked."], "members": [{"member": "v_O", "note": "-1 is never the stable charge. Its own record has further notes. It's outside the gap in r²SCAN.", "HSE06": 7.83, "DD-r²SCAN": 9.11, "HISS": 8.62, "r²SCAN": 7.17}, {"member": "Te_O", "note": "-1 is never the stable charge.", "HSE06": 7.64, "DD-r²SCAN": 9.01, "HISS": 8.52, "r²SCAN": 7.01}], "agreement": {"margin": 0.03, "all methods": {"on_each_member's_sign": {"agree": 2, "disagree": 0}, "on_each_pair's_order": {"agree": 1, "disagree": 0}}, "DD-r²SCAN against HSE06": {"on_each_member's_sign": {"agree": 2, "disagree": 0}, "on_each_pair's_order": {"agree": 1, "disagree": 0}, "mean_difference": 1.32, "mean_absolute_difference_as_percent_of_the_mean_size": 17.1, "mean_absolute_difference_in_changes_between_members_as_percent_of_their_mean_size": 47.4}, "HISS against HSE06": {"on_each_member's_sign": {"agree": 2, "disagree": 0}, "on_each_pair's_order": {"agree": 1, "disagree": 0}, "mean_difference": 0.835, "mean_absolute_difference_as_percent_of_the_mean_size": 10.8, "mean_absolute_difference_in_changes_between_members_as_percent_of_their_mean_size": 47.4}, "r²SCAN against HSE06": {"on_each_member's_sign": {"agree": 2, "disagree": 0}, "on_each_pair's_order": {"agree": 1, "disagree": 0}, "mean_difference": -0.645, "mean_absolute_difference_as_percent_of_the_mean_size": 8.3, "mean_absolute_difference_in_changes_between_members_as_percent_of_their_mean_size": 15.8}}}, {"quantity": "the mean of the two charges' relaxation energies, in eV", "methods_and_checks": ["DFT, in supercells of 120 to 224 sites, with the screened hybrid HSE06, r²SCAN with 1/ε∞ of exact exchange (DD-r²SCAN), the middle-range hybrid HISS and plain r²SCAN. Each has its own band edges and its own curves, along the line between the two charges' minima. A small v is a vacancy. These missed their lab check: 20 in HSE06, mostly in GaN, were too large by 0.17 eV on average (53% of their mean), as an offset and not a factor, though changes within a host were good to 28%."], "members": [{"member": "v_O", "note": "-1 is never the stable charge. Its own record has further notes. r²SCAN's rests on an extended curve.", "HSE06": 1.4, "DD-r²SCAN": 1.57, "HISS": 1.57, "r²SCAN": 1.35}, {"member": "Te_O", "note": "-1 is never the stable charge. HSE06's and r²SCAN's rest on an extended curve.", "HSE06": 1.71, "DD-r²SCAN": 1.87, "HISS": 1.92, "r²SCAN": 1.61}], "agreement": {"margin": 0.03, "all methods": {"on_each_member's_sign": {"agree": 2, "disagree": 0}, "on_each_pair's_order": {"agree": 1, "disagree": 0}}, "DD-r²SCAN against HSE06": {"on_each_member's_sign": {"agree": 2, "disagree": 0}, "on_each_pair's_order": {"agree": 1, "disagree": 0}, "mean_difference": 0.165, "mean_absolute_difference_as_percent_of_the_mean_size": 10.6, "mean_absolute_difference_in_changes_between_members_as_percent_of_their_mean_size": 3.2}, "HISS against HSE06": {"on_each_member's_sign": {"agree": 2, "disagree": 0}, "on_each_pair's_order": {"agree": 1, "disagree": 0}, "mean_difference": 0.19, "mean_absolute_difference_as_percent_of_the_mean_size": 12.2, "mean_absolute_difference_in_changes_between_members_as_percent_of_their_mean_size": 12.9}, "r²SCAN against HSE06": {"on_each_member's_sign": {"agree": 2, "disagree": 0}, "on_each_pair's_order": {"agree": 1, "disagree": 0}, "mean_difference": -0.075, "mean_absolute_difference_as_percent_of_the_mean_size": 4.8, "mean_absolute_difference_in_changes_between_members_as_percent_of_their_mean_size": 16.1}}}, {"quantity": "the classical barrier to capturing an electron, in eV, where the level is in the gap and the curves give one under 2.5", "methods_and_checks": ["DFT, in supercells of 120 to 224 sites, with the screened hybrid HSE06, r²SCAN with 1/ε∞ of exact exchange (DD-r²SCAN), the middle-range hybrid HISS and plain r²SCAN. Each has its own band edges and its own curves, along the line between the two charges' minima. A small v is a vacancy. These missed their lab check: half of 16 in HSE06 were 0.12 to 2.3 eV where the measured activation energy is under 0.09, so a high one doesn't show that the real capture is slow."], "members": [{"member": "v_O", "note": "-1 is never the stable charge. Its own record has further notes.", "DD-r²SCAN": 0.05, "HISS": 0.09}, {"member": "Te_O", "note": "-1 is never the stable charge.", "DD-r²SCAN": 0.07}]}]}